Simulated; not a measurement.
{"formula": "Co3Rh2", "space_group": "Immm", "property": "relaxed structure and formation energy", "method": {"name": "r²SCAN", "program": "dft", "known_error": "On magnetic metals in our tests, it missed measured formation enthalpies by 0.08 eV per atom and volumes by 2% on average. Its competing phases and elements may have used any of our builds. Put on one zero, their energies agreed within 0.13 meV per atom in nine of ten, but about one magnetic run in fifty ended in another state."}, "notes": ["A learned potential took the relaxation's first steps, and DFT finished it. No distortion of lower symmetry was looked for, except any that an order of spins or orbitals brings, so the crystal may be unstable against one.", "The hull is built from a list of measured and predicted phases of these elements, in the same method. Most of those were relaxed by a learned potential and then loosely by DFT, which in a few left the potential's cell as it was.", "In our tests the cohesive energies of 22 transition metals missed by 0.4 eV per atom on average, and a compound carries its elements' errors in proportion.", "The states at the Fermi level are averaged over about 0.1 eV.", "A label such as Co1 counts that element's sites, in the structure's order.", "The formation energy is relative to ferromagnetic fcc Co (lower in r²SCAN than its usual form) and fcc Rh.", "Our list of phases has no other structure of this formula, so none was compared.", "r²SCAN puts the magnetic metals Cr, Fe and Co too low in energy beside many of their compounds, so one that has been made can seem unstable, most of all where that element is among its competing phases. In our tests, the formation energies of CoSb, Co₂P, Zr₂Co, HfCo₂, FeGe, FeSi and Cr₃Si lay about 0.1 to 0.2 eV per atom above measured ones, but those of Pt's alloys with Cr or Fe (CrPt₃, FePt, FePt₃ and Fe₃Pt) lay about as far below.", "The calculation leaves out spin–orbit coupling, which is strong on Rh, and can change or remove the moments, and with them the order and any gap.", "r²SCAN can give a metal moments that are too large, or that the real one lacks, and can choose the wrong order."], "structure": {"cell": {"a": 2.66, "b": 3.534, "c": 13.174}, "sites": [["Co", "2a", 0, 0, 0], ["Co", "4i", 0, 0, 0.2027], ["Rh", "4i", 0, 0, 0.3962]], "relaxed_in": "r²SCAN", "before_relaxation": {"source": "a calculated one from the Alexandria database", "space_group": "Immm", "cell": {"a": 2.64, "b": 3.607, "c": 13.17}, "sites": [["Co", "2a", 0, 0, 0], ["Co", "4i", 0, 0, 0.2031], ["Rh", "4i", 0, 0, 0.3968]]}}, "values": {"formation_energy_eV_per_atom": 0.019, "energy_above_hull_meV_per_atom": 44, "cohesive_energy_eV_per_atom": 4.99, "band_gap_eV": 0.0, "states_at_fermi_level_per_eV_per_atom": 0.72, "unenhanced_sommerfeld_coefficient_mJ_per_K2_per_mol_of_atoms": 1.69, "density_g_per_cm3": 10.26, "volume_Å3_per_atom": 12.39, "magnetic_order": "ferromagnetic", "kind_of_order_is_decided_in_this_method": true, "net_moment_μB_per_formula_unit": 7.9, "dimensions_of_bonding": 3, "is_polar": false, "nearest_neighbours_Å": {"Co–Co": 2.54, "Co–Rh": 2.55}, "neighbours": {"Co1": "8 Rh at 2.60 Å and 4 Co (2 at 2.66 and 2 at 2.67 Å) [cuboctahedron]", "Co2": "7 Co (4 at 2.54, 2 at 2.66 and 1 at 2.67 Å) and 5 Rh (1 at 2.55 and 4 at 2.57 Å) [cuboctahedron]", "Rh": "9 Co (1 at 2.55, 4 at 2.57 and 4 at 2.60 Å) and 3 Rh (2 at 2.66 and 1 at 2.73 Å) [cuboctahedron]"}, "lowest_mixture_of_other_formulas": [{"formula": "Co7Rh6", "space_group": "R-3m", "share_of_atoms": 0.867, "formation_energy_eV_per_atom": -0.029, "structure_is_from": "our own calculations"}, {"formula": "Co", "share_of_atoms": 0.133}], "energy_above_that_mixture_meV_per_atom": 44}, "run_times": {"relaxation_and_ground_state": ["The learned potential PET-OMat, first guess at the structure, which DFT may not use (5 atoms): 5 s on 4 vCPUs (AMD EPYC).", "r²SCAN single point, 14 runs: from 8 s (5 atoms, 675 k-points, light settings) to 61 s (10 atoms, 384 k-points, spin-polarised, light settings) on 4 vCPUs (Intel Xeon), summing to 6.8 min.", "r²SCAN single point, 13 runs (spin-polarised, light settings): from 6 s to 24 s (both of those: 10 atoms, 480 k-points) on 16 vCPUs, summing to 2.9 min.", "r²SCAN relaxation, 4 runs (spin-polarised): from 6 s (5 atoms, 560 k-points, 5 steps) to 37 s (10 atoms, 360 k-points, 8 steps) on 16 vCPUs, summing to 71 s.", "r²SCAN single point (5 atoms, 675 k-points, spin-polarised, light settings): 61 s on 4 vCPUs (Intel Xeon).", "r²SCAN single point with band energies (5 atoms, 1,620 k-points, bands at 535 k-points, spin-polarised): 15 s on 16 vCPUs (Intel Xeon).", "Together these used 1.7 vCPU-hours."]}}